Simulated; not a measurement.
{"formula": "C11H9Cl2N3O", "space_group": "P-1", "property": "relaxed structure and formation energy", "method": {"name": "r²SCAN+rVV10", "program": "dft", "known_error": "On molecular and organic crystals with hydrogen in our tests, none with a Hubbard U, it put 14 formation energies 0.1 eV per atom below their measured enthalpies, and made volumes 5% too small, on average. Its competing phases and elements may have used any of our builds. Put on one zero, their energies agreed within 0.13 meV per atom in nine of ten, but about one magnetic run in fifty ended in another state."}, "notes": ["The hull is built from a list of measured and predicted phases of these elements, in the same method. Most of those were relaxed by a learned potential and then loosely by DFT, which in a few left the potential's cell as it was.", "The formation energy leaves out zero-point energy, which matters with so much hydrogen.", "The cohesive energy is relative to free atoms, and not to free molecules.", "An organic compound can lie far above the hull and still keep, since its bonds change only over high barriers.", "The groups are judged by their atoms' distances, and leave out bonds to metals.", "A label such as C1 counts that element's sites, in the structure's order.", "The formation energy is relative to graphite, H₂ molecules, O₂ molecules, N₂ molecules and Cl₂ molecules.", "Our list of phases has no other structure of this formula, so none was compared.", "In a crystal of molecules, the gap in r²SCAN+rVV10 was typically 35 to 45% narrower than by G₀W₀ in our tests."], "structure": {"cell": {"a": 6.66, "b": 6.9, "c": 12.22, "alpha": 80.84, "beta": 78.62, "gamma": 74.15}, "sites": [["C", "2i", -0.0032, 0.3738, 0.1207], ["C", "2i", 0.1878, 0.1355, 0.0317], ["C", "2i", 0.2333, 0.798, 0.5092], ["C", "2i", 0.2774, 0.5505, 0.1268], ["C", "2i", 0.3081, 0.4158, 0.3294], ["C", "2i", 0.3284, 0.2712, 0.5271], ["C", "2i", 0.3397, 0.8518, 0.4039], ["C", "2i", 0.3448, 0.7139, 0.5968], ["C", "2i", 0.424, 0.4657, 0.213], ["C", "2i", 0.4353, 0.3216, 0.4203], ["C", "2i", 0.4396, 0.1833, 0.6142], ["H", "2i", 0.1303, 0.5176, 0.8357], ["H", "2i", 0.0637, 0.82, 0.5225], ["H", "2i", 0.1413, 0.6668, 0.1595], ["H", "2i", 0.1573, 0.3062, 0.5423], ["H", "2i", 0.2385, -0.0008, 0.9901], ["H", "2i", 0.2567, 0.676, 0.6781], ["H", "2i", 0.3609, 0.6179, 0.0508], ["H", "2i", 0.4553, 0.6687, 0.814], ["H", "2i", 0.509, 0.5791, 0.2173], ["O", "2i", 0.1152, 0.4537, 0.3487], ["N", "2i", 0.0152, 0.7895, 0.9194], ["N", "2i", 0.1949, 0.395, 0.0973], ["N", "2i", 0.3211, 0.2427, 0.0395], ["Cl", "2i", 0.1977, 0.9589, 0.2966], ["Cl", "2i", 0.3054, 0.1192, 0.7451]], "relaxed_in": "r²SCAN+rVV10", "before_relaxation": {"source": "a measured one from the Crystallography Open Database", "space_group": "P-1", "cell": {"a": 6.83, "b": 7.14, "c": 12.393, "alpha": 80.83, "beta": 78.72, "gamma": 75.61}, "sites": [["C", "2i", 0.0025, 0.3667, 0.122], ["C", "2i", 0.1839, 0.1457, 0.033], ["C", "2i", 0.2519, 0.7961, 0.5117], ["C", "2i", 0.275, 0.5439, 0.129], ["C", "2i", 0.3036, 0.4145, 0.3294], ["C", "2i", 0.3231, 0.275, 0.5247], ["C", "2i", 0.3558, 0.8462, 0.4083], ["C", "2i", 0.3598, 0.7133, 0.5977], ["C", "2i", 0.4163, 0.4625, 0.214], ["C", "2i", 0.4272, 0.3229, 0.4197], ["C", "2i", 0.4309, 0.1893, 0.6106], ["H", "2i", 0.1073, 0.5521, 0.8389], ["H", "2i", 0.1098, 0.8179, 0.5237], ["H", "2i", 0.1629, 0.6446, 0.1589], ["H", "2i", 0.1807, 0.3004, 0.5374], ["H", "2i", 0.2232, 0.0347, 0.9966], ["H", "2i", 0.2892, 0.6815, 0.6677], ["H", "2i", 0.3501, 0.603, 0.0632], ["H", "2i", 0.4885, 0.6546, 0.8096], ["H", "2i", 0.4955, 0.5567, 0.2167], ["O", "2i", 0.1178, 0.4499, 0.3494], ["N", "2i", 0.0108, 0.7888, 0.9175], ["N", "2i", 0.1925, 0.3935, 0.0989], ["N", "2i", 0.3143, 0.2501, 0.0402], ["Cl", "2i", 0.218, 0.9527, 0.3026], ["Cl", "2i", 0.299, 0.1273, 0.7398]]}}, "values": {"formation_energy_eV_per_atom": -0.098, "energy_above_hull_meV_per_atom": 337, "cohesive_energy_eV_per_atom": 4.93, "band_gap_eV": 3.01, "gap_is_direct": false, "least_direct_gap_eV": 3.02, "density_g_per_cm3": 1.7, "volume_Å3_per_atom": 10.12, "magnetic_order": "none", "covalent_groups_of_non_metals_per_formula_unit": {"C11H9Cl2N3O": 1}, "dimensions_of_bonding": 0, "is_polar": false, "nearest_neighbours_Å": {"C–H": 1.08, "C–O": 1.22, "C–N": 1.33, "C–C": 1.38, "C–Cl": 1.72}, "neighbours": {"C1 and C2": "1 H at 1.08 Å and 2 N at 1.33 to 1.36 Å (N–C–N 111 to 115°)", "C3, C6 and C8": "1 H at 1.08 Å and 2 C at 1.38 to 1.40 Å (C–C–C 120°)", "C4": "2 H at 1.09 Å (108° apart), 1 N at 1.45 Å and 1 C at 1.52 Å (N–C–C 112°)", "C5": "1 O at 1.22 Å and 2 C at 1.49 and 1.51 Å", "C7 and C11": "2 C at 1.38 to 1.40 Å (120° apart) and 1 Cl at 1.72 to 1.73 Å", "C9": "2 H at 1.10 Å (106° apart) and 2 C at 1.51 and 1.52 Å (C–C–C 113°)", "C10": "3 C (2 at 1.40 and 1 at 1.49 Å)", "H1, H2, H3, H4, H5, H6, H7, H8 and H9": "1 C at 1.08 to 1.10 Å", "O": "1 C at 1.22 Å", "N1": "2 C at 1.33 and 1.36 Å (102° apart)", "N2": "2 C at 1.34 and 1.45 Å and 1 N at 1.35 Å", "N3": "1 C at 1.33 Å and 1 N at 1.35 Å (C–N–N 103°)", "Cl1 and Cl2": "1 C at 1.72 to 1.73 Å"}, "lowest_mixture_of_other_formulas": [{"formula": "NH4Cl", "space_group": "P-43m", "share_of_atoms": 0.462, "formation_energy_eV_per_atom": -0.706, "structure_is_from": "the Materials Project"}, {"formula": "C", "share_of_atoms": 0.385}, {"formula": "C3H3O3N3", "space_group": "C2/c", "share_of_atoms": 0.154, "formation_energy_eV_per_atom": -0.711, "structure_is_from": "the Materials Project"}], "energy_above_that_mixture_meV_per_atom": 337}, "measured": ["Measured at an unlisted temperature: a = 6.830 Å, b = 7.140 Å, c = 12.393 Å, α = 80.83°, β = 78.72° and γ = 75.61° (Acta Crystallographica E, 2007; COD 2214018). The relaxed volume is 7.7% smaller. In the measured cell, the relaxed fractional coordinates put every atom but H within 0.17 Å of its measured place, and every H within 0.32 Å. A measured place of H is often rough, above all where it was found with X-rays, which hardly see H and put it too near the atom that it is bonded to."], "notes_on_the_results": {"notes": ["DFT reaches this structure both by itself and after a learned potential has taken the relaxation's first steps. No distortion of lower symmetry was looked for, except any that an order of spins or orbitals brings, so the crystal may be unstable against one.", "Its volume ends 8% smaller than in the measured structure from which it began. The calculation leaves out thermal and zero-point expansion.", "The strongest bonds, judged by their lengths, form separate C₁₁H₉ON₃Cl₂ groups, and the shortest contact between those is H–H at 2.19 Å. Between atoms other than H it is C–C at 3.18 Å.", "No moments survive from a start with parallel spins.", "The band gap is indirect, from a point near k = (0.27, 0.28, −0.08) to Γ. The least direct gap lies at the zone-boundary point k = (0, 0, 0.5). Here k is in the reciprocal axes of the conventional cell."]}, "run_times": {"relaxation_and_ground_state": ["The learned potential PET-MAD, first guess at the structure, which DFT may not use (52 atoms): 33 s on 4 vCPUs (AMD EPYC).", "r²SCAN+rVV10 single point, 2 runs (52 atoms, spin-polarised): 15 s (18 k-points) and 18 s (24 k-points) on 16 vCPUs (Intel Xeon).", "r²SCAN+rVV10 relaxation, 4 runs (52 atoms): from 25 s (18 k-points, 7 steps) to 41 s (18 k-points, 16 steps) on 16 vCPUs (Intel Xeon), summing to 2.3 min.", "r²SCAN+rVV10 single point with band energies, 2 runs (52 atoms, 24 k-points): 23 s (bands at 30 k-points) and 40 s (bands at 81 k-points) on 16 vCPUs (Intel Xeon).", "Together these used 64 vCPU-minutes."]}}